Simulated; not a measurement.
{"formula": "Pd6PtIn2", "space_group": "Fmmm", "property": "relaxed structure and formation energy", "method": {"name": "r²SCAN", "program": "dft", "known_error": "On alloys and other crystals with few anions or none in our tests, it missed measured formation enthalpies by 0.05 eV per atom and volumes by 1.5% on average. Its competing phases and elements may have used any of our builds. Put on one zero, their energies agreed within 0.13 meV per atom in nine of ten, but about one magnetic run in fifty ended in another state."}, "notes": ["A learned potential took the relaxation's first steps, and DFT finished it. No distortion of lower symmetry was looked for, except any that an order of spins or orbitals brings, so the crystal may be unstable against one.", "The values with spin–orbit coupling rest on a further run, with no atom moved. All the others leave it out.", "The hull is built from a list of measured and predicted phases of these elements, in the same method. Most of those were relaxed by a learned potential and then loosely by DFT, which in a few left the potential's cell as it was.", "In our tests the cohesive energies of 22 transition metals missed by 0.4 eV per atom on average, and a compound carries its elements' errors in proportion.", "The states at the Fermi level are averaged over about 0.1 eV.", "A label such as Pd1 counts that element's sites, in the structure's order.", "The formation energy is relative to fcc Pd (ferromagnetic in r²SCAN, unlike the real metal; the moments lower that metal by about 10 meV per Pd atom), fcc Pt and tetragonal In.", "Our list of phases has no other structure of this formula, so none was compared."], "values": {"formation_energy_eV_per_atom": -0.386, "energy_above_hull_meV_per_atom": 65, "cohesive_energy_eV_per_atom": 4.28, "band_gap_eV": 0.0, "states_at_fermi_level_per_eV_per_atom": 0.44, "unenhanced_sommerfeld_coefficient_mJ_per_K2_per_mol_of_atoms": 1.04, "density_g_per_cm3": 12.28, "volume_Å3_per_atom": 15.98, "magnetic_order": "none", "formation_energy_with_spin_orbit_eV_per_atom": -0.379, "band_gap_with_spin_orbit_eV": 0.0, "states_at_fermi_level_with_spin_orbit_per_eV_per_atom": 0.46, "dimensions_of_bonding": 3, "is_polar": false, "nearest_neighbours_Å": {"Pd–Pd": 2.69, "Pd–In": 2.72, "Pd–Pt": 2.8}, "neighbours": {"Pd1": "8 Pd (2 at 2.69, 2 at 2.81 and 4 at 2.98 Å), 2 In at 2.72 Å and 2 Pt at 2.81 Å [cuboctahedron]", "Pd2": "3 In (2 at 2.76 and 1 at 2.85 Å), 8 Pd at 2.77 to 2.98 Å and 1 Pt at 2.80 Å [cuboctahedron]", "Pt": "8 Pd (4 at 2.80 and 4 at 2.81 Å) and 4 In at 2.84 Å [cuboctahedron]", "In": "8 Pd (2 at 2.72, 4 at 2.76 and 2 at 2.85 Å), 2 Pt at 2.84 Å and 2 In at 3.17 Å [cuboctahedron]"}, "lowest_mixture_of_other_formulas": [{"formula": "Pd3In", "space_group": "I4/mmm", "share_of_atoms": 0.593, "formation_energy_eV_per_atom": -0.503, "structure_is_from": "the Materials Project"}, {"formula": "Pd2Pt3In", "space_group": "Fddd", "share_of_atoms": 0.222, "formation_energy_eV_per_atom": -0.342, "structure_is_by_analogy": true}, {"formula": "Pd4In", "space_group": "I4/m", "share_of_atoms": 0.185, "formation_energy_eV_per_atom": -0.414, "structure_is_from": "our own calculations"}], "energy_above_that_mixture_meV_per_atom": 65}, "structure": {"cell": {"a": 4.142, "b": 11.06, "c": 12.556}, "sites": [["Pd", "8h", 0, 0.3279, 0], ["Pd", "16m", 0, 0.1634, 0.1702], ["Pt", "4a", 0, 0, 0], ["In", "8i", 0, 0, 0.3454]], "relaxed_in": "r²SCAN", "before_relaxation": {"source": "a calculated one from the Alexandria database", "space_group": "Fmmm", "cell": {"a": 4.174, "b": 11.203, "c": 12.662}, "sites": [["Pd", "8h", 0, 0.328, 0], ["Pd", "16m", 0, 0.1638, 0.1698], ["Pt", "4a", 0, 0, 0], ["In", "8i", 0, 0, 0.3451]]}}, "notes_on_the_results": {"notes": ["No lower state came from starting with parallel or opposed spins."]}, "run_times": {"relaxation_and_ground_state": ["The learned potential PET-MAD, first guess at the structure, which DFT may not use (9 atoms): 12 s on 4 vCPUs (AMD EPYC).", "r²SCAN single point, 8 runs (9 atoms): from 11 s (320 k-points, light settings) to 27 s (648 k-points) on 4 vCPUs, summing to 2.4 min.", "r²SCAN single point, 4 runs (18 atoms, spin-polarised, light settings): from 13 s (160 k-points) to 58 s (180 k-points) on 16 vCPUs, summing to 1.8 min.", "r²SCAN relaxation (9 atoms, 324 k-points, 5 steps): 10 s on 16 vCPUs (AMD EPYC).", "r²SCAN single point with band energies (9 atoms, 375 k-points, bands at 259 k-points): 14 s on 16 vCPUs (AMD EPYC).", "r²SCAN single point with density of states (9 atoms, 192 k-points, 1,536-point k-mesh for the density of states): 7 s on 16 vCPUs (AMD EPYC).", "r²SCAN+SOC single point with density of states (9 atoms, 192 k-points, 1,536-point k-mesh for the density of states): 33 s on 16 vCPUs (AMD EPYC).", "Together these used 55 vCPU-minutes."]}}